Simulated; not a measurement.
{"formula": "BaLu2O4", "space_group": "Cmcm", "property": "lattice thermal conductivity", "of": {"temperature_K": 600}, "method": {"name": "the phonons' Boltzmann equation with three-phonon, four-phonon and isotope scattering, and wave-like tunnelling between branches, on forces from r²SCAN", "program": "The DFT code, phono3py 4.13 and FourPhonon 1.3, with our own scripts for the force constants", "known_error": "In our test of r²SCAN near 300 K on 7 crystals with such strongly damped phonons, it was typically a factor of 1.4 from the measured value, and mostly too low."}, "notes": ["The crystal is taken as perfectly ordered, and any mixing of its elements on one kind of site, as in a solid solution, would usually lower the conductivity, and greatly if their masses differ widely.", "The conductivity is a mean over directions, for the perfect lattice as it is at 0 K, whether or not that survives to this temperature.", "The force constants were fitted to the forces in 100 randomly displaced supercells, with Born charges found by perturbation theory with r²SCAN.", "The strongest bonds set the cubic forces' share, which says little of a loosely held atom.", "The carriers' medians are weighted by the heat that each mode carries, and that of the free path needn't be the product of the other two. These medians follow whichever modes still carry the heat, so more scattering can raise them.", "Branches are counted from the lowest at each wavevector.", "The phonons' mesh has 650 wavevectors, and a listed mode's share of the heat is that of all its equivalent wavevectors together. The modes nearest Γ also stand for the longer waves that the mesh misses, so their shares, and those of the lowest frequencies, depend on the mesh.", "Tunnelling between branches is in the conductivity, and is left out of the shares of the heat and of the medians.", "Wavevectors q are in the reciprocal axes of the conventional cell.", "The remaining notes are on the crystal's structure and ground state.", "The gap in r²SCAN is typically 20 to 30% too narrow, by our tests."], "caution": "Some of these results are doubtful; see the notes after them.", "structure": {"cell": {"a": 3.36, "b": 11.074, "c": 11.287}, "sites": [["Ba", "4c", 0, 0.1125, 0.25], ["Lu", "8f", 0, 0.3654, 0.0703], ["O", "4a", 0, 0, 0], ["O", "4c", 0, 0.4332, 0.25], ["O", "8f", 0, 0.2603, 0.601]], "relaxed_in": "r²SCAN", "starting_structure": "a calculated one from the Materials Project"}, "values": {"conductivity_W_per_m_K": 3.6, "conductivity_by_axis_W_per_m_K": {"a": 4.7, "b": 3.1, "c": 3.0}, "isotopically_pure_conductivity_W_per_m_K": 3.6, "conductivity_in_100_nm_grains_W_per_m_K": 2.9, "conductivity_by_axis_within_one_100_nm_grain_W_per_m_K": {"a": 4.1, "b": 2.4, "c": 2.3}, "frequency_below_which_heat_is_carried_in_100_nm_grains_cm-1": {"50%": 85, "90%": 174}, "percent_of_heat_by_the_lowest_three_branches_in_100_nm_grains": 36, "lattice_thermal_diffusivity_mm2_per_s": 1.4, "isochoric_heat_capacity_MJ_per_m3_K": 2.64, "heat_carriers": {"median_free_path_nm": 12, "median_speed_km_per_s": 2.4, "median_lifetime_ps": 4.2, "percent_of_heat_capacity_that_carries_half_the_heat": 1.7}, "frequency_below_which_heat_is_carried_cm-1": {"50%": 68, "90%": 156}, "percent_of_heat_by_frequency_cm-1": {"0 to 50": 37, "50 to 100": 31, "100 to 150": 22, "150 to 200": 5, "200 to 250": 0, "250 to 300": 1, "over 300": 4}, "percent_of_heat_by_branch": {"1": 14, "2": 15, "3": 16, "4": 7, "5": 6, "6": 2, "7 to 42": 40}, "modes_that_carry_the_most_heat": [{"branch": 3, "at": "q = (0, 0, 1/5)", "equivalent_wavevectors": 2, "frequency_cm-1": 29, "speed_km_per_s": 4.9, "lifetime_ps": 33, "percent_of_heat": 2.5}, {"branch": 3, "at": "q = (0, 1/5, 0)", "equivalent_wavevectors": 2, "frequency_cm-1": 30, "speed_km_per_s": 4.9, "lifetime_ps": 31, "percent_of_heat": 2.4}, {"branch": 3, "at": "q = (0, 1/5, 1/5)", "equivalent_wavevectors": 4, "frequency_cm-1": 44, "speed_km_per_s": 5.1, "lifetime_ps": 15, "percent_of_heat": 2.2}, {"branch": 1, "at": "q = (0, 1/5, 1/5)", "equivalent_wavevectors": 4, "frequency_cm-1": 20, "speed_km_per_s": 2.2, "lifetime_ps": 62, "percent_of_heat": 1.8}, {"branch": 3, "at": "q = (1/13, 0, 1/5)", "equivalent_wavevectors": 4, "frequency_cm-1": 47, "speed_km_per_s": 4.9, "lifetime_ps": 11, "percent_of_heat": 1.8}, {"branch": 1, "at": "q = (0, 0, 1/5)", "equivalent_wavevectors": 2, "frequency_cm-1": 14, "speed_km_per_s": 2.3, "lifetime_ps": 89, "percent_of_heat": 1.5}, {"branch": 2, "at": "q = (1/13, 1/5, 1/5)", "equivalent_wavevectors": 8, "frequency_cm-1": 37, "speed_km_per_s": 3.1, "lifetime_ps": 13, "percent_of_heat": 1.5}, {"branch": 2, "at": "q = (0, 1/5, 0)", "equivalent_wavevectors": 2, "frequency_cm-1": 18, "speed_km_per_s": 3.0, "lifetime_ps": 46, "percent_of_heat": 1.4}], "heat_capacity_weighted_anharmonic_linewidth_percent_of_frequency": 5.3, "cubic_forces_at_classical_thermal_displacements_percent_of_harmonic": 22, "four_phonon_percent_of_heat_carrying_phonons_scattering": 13, "tunnelling_percent_of_conductivity": 13}, "ground_state": {"method": "r²SCAN", "program": "dft", "energy_above_hull_meV_per_atom": 45, "magnetic_order": "none"}, "notes_on_the_results": {"notes": ["The conductivity would be 14% higher without four-phonon scattering, and 3% lower in the relaxation-time approximation.", "Our own correction for the longest sound waves, which phono3py's mesh samples poorly, gives 9% of the conductivity.", "The grains' walls are taken to scatter every phonon. The conductivity in grains includes 0.46 W/(m K) of tunnelling, which was calculated again with the walls' scattering added to the modes' widths. The values by axis within one grain include tunnelling.", "Tunnelling isn't calculated again for the mean values without four-phonon scattering and with one isotope of each element, but is held at 0.46 W/(m K).", "By the fitted force constants, the lowest optical mode at Γ is 47 cm⁻¹, moving the atoms mostly along a, with 94% of its kinetic energy on Lu; and the lowest mode of the waves that double the cell, at q = (0, 0, 1/2), is 32 cm⁻¹, moving the atoms mostly along a, with 74% of its kinetic energy on Lu and 17% on Ba. Under 40 cm⁻¹ the fit can be off by tens of cm⁻¹, and can hide a weak instability. A mode can be low because its atoms are heavy, so these shares needn't show which atom is held most loosely.", "At 600 K its phonons are strongly damped. Heat then also shifts their frequencies, which is left out, and can change the value by a third or more.", "A separate calculation of its harmonic spectrum, by frozen waves, found no imaginary mode at its own wavevectors.", "The remaining notes are on the crystal's structure and ground state.", "The crystal lies 45 meV per atom above another structure of this formula, one from the Materials Project in space group Pnma."]}, "run_times": {"this_property": ["Drawing of randomly displaced supercells: 2 s on 4 vCPUs (Intel Xeon).", "r²SCAN single point, 62 runs: from 9 s (42 atoms, 4 k-points) to 77 s (42 atoms, 8 k-points) on 4 vCPUs, summing to 26 min.", "r²SCAN single point, 42 runs: from 8 s (70 atoms, 4 k-points) to 30 s (70 atoms, 2×2×2 k-mesh) on 16 vCPUs (AMD EPYC), summing to 11 min.", "r²SCAN DFPT permittivity and Born charges with their ground state (14 atoms, 48 k-points, further k-points of its own for the field's response): 54 s on 4 vCPUs (Intel Xeon 6975P-C).", "phono3py and FourPhonon, phonon Boltzmann transport with three-phonon scattering and randomly sampled four-phonon processes, after a fit of force constants to given forces (14 atoms, 650 three-phonon q-points): 3.5 min on 16 vCPUs (Intel Xeon).", "Together these used 5.8 vCPU-hours."]}}